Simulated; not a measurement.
{"formula": "C7H4BrN3O2", "space_group": "P2_1/c", "property": "spin–orbit splittings at the band edges", "method": {"name": "r²SCAN with spin–orbit coupling", "program": "dft", "known_error": "In our tests on 11 semiconductors with no atom heavier than tellurium, r²SCAN's split-off energies were typically 5% under the measured ones (in Carrier and Wei, arXiv:cond-mat/0403409), while its gaps are usually too narrow, and its spin splittings have had only one test against measurement (Sakano et al., arXiv:1205.3005)."}, "notes": ["The bands, and so the gap, were made self-consistent with spin–orbit coupling, with no atom moved.", "The crystal has an inversion, which with time reversal keeps every level twofold, so no band's spins are split.", "Coordinates of k are in the reciprocal axes of the conventional cell."], "caution": "The crystal's structure or ground state is in some doubt; see the notes after the results.", "structure": {"cell": {"a": 4.148, "b": 14.779, "c": 13.169, "beta": 103.42}, "sites": [["C", "4e", 0.032, 0.1571, 0.1938], ["C", "4e", 0.0374, 0.5795, 0.2565], ["C", "4e", 0.0471, 0.7433, 0.2744], ["C", "4e", 0.1835, 0.5874, 0.1723], ["C", "4e", 0.1913, 0.7508, 0.1911], ["C", "4e", 0.2662, 0.5087, 0.123], ["C", "4e", 0.2657, 0.6738, 0.1358], ["H", "4e", 0.0079, 0.1975, 0.6842], ["H", "4e", 0.0192, 0.0137, 0.2164], ["H", "4e", 0.4663, 0.6267, 0.0161], ["H", "4e", 0.4736, 0.7421, 0.0324], ["O", "4e", 0.2484, 0.2194, 0.0652], ["O", "4e", 0.2751, 0.0735, 0.0845], ["N", "4e", 0.1943, 0.1489, 0.1091], ["N", "4e", 0.3424, 0.0543, 0.5818], ["N", "4e", 0.4091, 0.6809, 0.0561], ["Br", "4e", 0.2969, 0.634, 0.6458]], "relaxed_in": "r²SCAN+rVV10", "starting_structure": "a measured one from the Crystallography Open Database"}, "values": {"r²SCAN_gap_without_the_coupling_eV": 1.88, "r²SCAN_gap_with_the_coupling_eV": 1.88, "valence_top_at": "zone-boundary point k = (0.5, 0, 0)", "conduction_bottom_at": "zone-boundary point k = (0.5, 0, 0)", "valence_spin_splitting_meV": 0, "valence_spin_splitting_coefficient_α_eV_Å": 0, "conduction_spin_splitting_meV": 0, "conduction_spin_splitting_coefficient_α_eV_Å": 0}, "ground_state": {"method": "r²SCAN+rVV10", "program": "dft", "energy_above_hull_meV_per_atom": 450, "magnetic_order": "none"}, "notes_on_the_results": {"notes": ["Without the coupling, neither edge is a threefold level that lies clear of the other bands, so no split-off energy is given.", "The remaining notes are on the crystal's structure and ground state.", "In our tests on crystals of molecules, so narrow a gap in r²SCAN+rVV10 was typically 25 to 40% narrower than HSE06's, which may itself be too narrow."]}, "run_times": {"this_property": ["r²SCAN single point, 2 runs (68 atoms): 12 s (12 k-points) and 31 s (56 k-points) on 16 vCPUs (Intel Xeon).", "r²SCAN single point with band energies, 2 runs (68 atoms, 12 k-points): 16 s (bands at 7 k-points) and 67 s (bands at 81 k-points) on 16 vCPUs (Intel Xeon).", "r²SCAN+SOC single point with band energies (68 atoms, 12 k-points, with a search for the band edges over many further k-points): 70 s on 16 vCPUs (Intel Xeon).", "Together these used 52 vCPU-minutes."]}}